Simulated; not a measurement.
{"film": "amorphous Ga–Zn oxide (Ga:Zn = 5:1)", "defect": "an oxygen vacancy", "method": "Plane-wave PAW DFT in VASP 6.6.1, with the potentials In_d, Ga_d_GW, Zn, O and H, at 450 eV, in a periodic amorphous cell of about 72 metal atoms, made self-consistent at the one k-point (¼, ¼, ¼). Each run begins with a rough one in PBEsol, which in a charged cell gives a BRMIX warning, as it starts from neutral atoms. Every run is a single point at a structure that r²SCAN relaxed in our DFT code, in a cell that a learned potential had quenched. A defect's structure is a minimum from a search about one site. It needn't be the lowest there, nor its charge the stable one. The cell has one defect for about 100 O, and a uniform background cancels any charge. Its O are matched to the perfect film's by the least movement, which also names any vacant site, and a distance from the defect is from the nearest of that site and its H. r²SCAN and LAK are meta-GGAs, and HSE06 is a screened hybrid. A quadrupole coupling, as NMR sees it, is C_Q = eQV_zz/h, where V_zz is the largest principal value in size of the electric field gradient at the nucleus, with the atoms at rest and no spin. η is that tensor's asymmetry, from 0 to 1, and near 1 the sign of C_Q means little. Q is 2.85783 for ²H, −25.58 for ¹⁷O, 772 for ¹¹⁵In, 107 for ⁷¹Ga and 122 for ⁶⁷Zn, in mb (Pyykkö, Mol. Phys. 116, 1328, 2018), the last good to 8%. The cores are frozen, so their polarisation is left out. The atoms described are any H, any hydroxyl's O, the nearest metal to any H on metal and, where electrons are trapped, the nearby metal or pair of metals whose spheres gain most s electrons in r²SCAN. Beside an H, those must also match the metals that hold the electrons in our DFT code. If that leaves no O or no metal, the most changed one is added, which is that within 4 Å whose 1s level the defect moves most, up or down. In, Ga and Zn count as bonded to O within 2.65, 2.35 and 2.5 Å, and to H within 2.45, 2.2 and 2.25, and H to O within 1.3.", "film's_making": "The film is modelled by 8 cubic, periodic and stoichiometric cells of 174 atoms, with no surface and no hydrogen of their own. A learned potential cooled each from a melt, at 10 K/ps from 1,900 to 700 K, at no pressure. r²SCAN relaxed the cells to zero pressure, though a cube keeps a shear stress of about 1 GPa, and aged them: it put a vacancy (neutral, and +2) or a proton at each O, or a hydride beside each metal atom, relaxed, undid that and relaxed again, and kept any form that was over 0.04 eV lower with no O–O or metal–metal bond. A wider search can still find lower ones. A sputtered or ALD film isn't made so, and its structure may differ.", "known_errors": "Against PySCF's r²SCAN with all electrons in 11 small molecules, the gradients at In, Ga and Zn were on average 10 to 12% too small with the usual potentials, and 2 to 4% with semicore ones, which free the next s and p shells. With either they were about 4% too small at O, and 3% too large at H. In four cells of amorphous InGaZnO₄, semicore potentials raised In's by 10%, Ga's by 9% and Zn's by 4%. No value here is corrected for that. In five defects' cells with the usual potentials, a cutoff of 600 eV or four k-points moved an element's in r²SCAN by under 1% on average. No larger cell was tried, and no second code has repeated a film.", "lab_check": "Against seven measured couplings of Zn, Ga and O in crystalline oxides and hydroxides, r²SCAN's median miss was 20%, which misses our bar of 15%, LAK's 20% and HSE06's 18%. r²SCAN's were 20 to 26% too small at three Ga, 43% at the one Zn, and up to 17% too large at three O. With semicore potentials, which we tried afterwards, its median miss was 18%. We found none at In or H, or in a film.", "series": "Quadrupole couplings: oxygen vacancies in amorphous Ga–Zn oxide (Ga:Zn = 5:1)", "cell": {"name": "cell 7, site 171", "atoms_with_no_defect": "Ga60 Zn12 O102", "side_Å": 12.86, "film's_density_g/cm³": 5.2}, "charge": "0", "metals_about_the_vacant_site_in_the_perfect_film": "Ga2Zn", "atoms_within_4_Å_of_the_defect_or_described_below,_by_their_numbers_in_this_cell,_xyz_in_Å": "the vacant site: 0.00 0.00 0.00; Zn 65: -1.00 -0.31 1.20; Ga 52: 0.13 -1.44 -0.90; Ga 24: 1.33 1.04 -0.25; O 97: 1.26 1.13 -2.13; O 83: 2.72 -0.09 0.26; O 145: -1.69 -2.14 -0.71; O 111: -2.57 0.83 1.09; O 148: 0.03 -1.20 -2.76; O 95: 1.02 -2.98 -0.41; O 142: -1.22 -2.09 2.08; O 116: 1.66 2.70 0.47; Ga 5: -0.37 0.76 -3.10; O 158: -2.23 0.22 -2.45; O 96: -1.13 0.34 3.24; O 112: -0.44 2.52 2.43; Ga 34: -3.00 -1.23 -1.68; Zn 62: 2.97 -0.44 2.22; Ga 44: -1.73 -3.29 0.78; O 88: 2.11 -2.20 2.32; Ga 35: 0.39 1.33 3.63; Ga 12: -2.22 2.04 2.56", "nuclei": [{"nucleus": "¹⁷O of atom 96", "is": "the most changed O within 4 Å", "neighbours_(and_how_many_O_each_metal_has)": "Ga at 1.86 Å (4 O), Ga at 1.90 Å (5 O), Ga at 2.13 Å (5 O), Zn at 2.15 Å (3 O)", "from_the_defect_Å": 3.45, "in_the_perfect_film": "Ga at 1.90 Å (6 O), Ga at 1.92 Å (5 O), Zn at 2.09 Å (4 O), Ga at 2.13 Å (6 O)", "moved_from_there_Å": 0.26, "in_the_perfect_film_in_r²SCAN": {"C_Q_MHz": -2.27, "η": 0.97}, "C_Q_MHz": {"r²SCAN": -1.86, "LAK": -1.73, "HSE06": -1.99}, "η": {"r²SCAN": 0.54, "LAK": 0.52, "HSE06": 0.57}}, {"nucleus": "⁷¹Ga of atom 52", "is": "a metal with a share of the trapped electrons", "neighbours": "O at 1.85, 1.87 and 1.96 Å; nearest metal Zn at 2.64 Å", "from_the_defect_Å": 1.7, "in_the_perfect_film": "O at 1.82, 1.85, 1.86 and 1.92 Å; nearest metal Ga at 3.11 Å", "moved_from_there_Å": 0.15, "s_electrons_gained_in_r²SCAN": 0.07, "in_the_perfect_film_in_r²SCAN": {"C_Q_MHz": 18.1, "η": 0.4}, "C_Q_MHz": {"r²SCAN": 15.9, "LAK": 16.7, "HSE06": 17.0}, "η": {"r²SCAN": 0.28, "LAK": 0.19, "HSE06": 0.28}}, {"nucleus": "⁷¹Ga of atom 24", "is": "a metal with a share of the trapped electrons", "neighbours": "O at 1.84, 1.86 and 1.89 Å; nearest metal Ga at 2.83 Å", "from_the_defect_Å": 1.71, "in_the_perfect_film": "O at 1.84, 1.86, 1.88 and 1.89 Å; nearest metal Ga at 3.12 Å", "moved_from_there_Å": 0.18, "s_electrons_gained_in_r²SCAN": 0.04, "in_the_perfect_film_in_r²SCAN": {"C_Q_MHz": -15.1, "η": 0.87}, "C_Q_MHz": {"r²SCAN": 20.4, "LAK": 19.9, "HSE06": 21.3}, "η": {"r²SCAN": 0.57, "LAK": 0.59, "HSE06": 0.58}}], "other_atoms_within_4_Å": {"columns": "the atom (and its neighbours), its distance from the defect in Å, C_Q in MHz in the perfect film in r²SCAN, the same here in r²SCAN, LAK and HSE06, and η here in r²SCAN", "rows": ["Zn 65 (3 O, was 4 O) 1.59 23.1 22.5 23.4 23.2 0.58", "O 97 (Ga3) 2.72 6.94 6.93 6.60 7.09 0.06", "O 83 (Ga2Zn) 2.73 5.45 5.31 5.01 5.48 0.56", "O 145 (Ga3) 2.81 5.08 4.72 4.42 4.93 0.65", "O 111 (Ga2Zn, was Ga3Zn) 2.91 3.00 4.38 4.01 4.60 0.88", "O 148 (Ga3) 3.01 6.32 6.46 6.08 6.61 0.48", "O 95 (Ga2Zn) 3.18 6.02 5.90 5.54 6.04 0.68", "O 142 (Ga2Zn) 3.20 -5.11 5.04 4.68 5.21 0.78", "O 116 (Ga2Zn) 3.20 -5.48 -5.87 -5.59 -6.09 0.62", "Ga 5 (5 O) 3.21 7.7 8.8 8.7 9.1 0.50", "O 158 (Ga3) 3.32 4.94 4.78 4.39 5.00 0.54", "O 112 (Ga3) 3.53 3.09 4.98 4.67 5.17 0.02", "Ga 34 (4 O) 3.65 14.7 14.6 14.6 15.3 0.83", "Zn 62 (4 O) 3.74 15.6 15.9 16.2 16.1 0.65", "Ga 44 (4 O) 3.79 17.5 18.2 18.2 18.7 0.69", "O 88 (Ga2Zn) 3.83 5.40 5.41 5.09 5.55 0.39", "Ga 35 (4 O, was 5 O) 3.89 -17.5 -20.8 -20.9 -21.7 0.56", "Ga 12 (5 O, was 6 O) 3.96 -22.3 -20.0 -20.4 -20.6 0.58"]}, "run_times": ["r²SCAN ground state, with core levels and field gradients, in VASP, 2 runs (173 to 174 atoms): 588 to 826 s each on 16 vCPUs (AMD EPYC).", "LAK ground state, with core levels and field gradients, in VASP (173 atoms): 695 s on 16 vCPUs (Intel Xeon).", "HSE06 ground state, with core levels and field gradients, in VASP (173 atoms): 3,752 s on 16 vCPUs (AMD EPYC)."]}